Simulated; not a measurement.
{"fragment": "AlH(CH3)2", "formula": "AlC2H7", "covered_by": "Al*, 23 in the cell, or 15.7 a nm²", "face": "θ-CuAl₂(001)", "about": "Part of a network of reactions for the thermal atomic layer deposition of CuAl2 on itself. The slab was cut from the crystal at rev-vdW-DF2's lattice (a = 6.044, c = 4.870 Å), and is 7.1 Å thick, with its lowest 55% of atoms held and Al outermost. In rev-vdW-DF2 it had the lowest surface energy of 29 endings of 9 low-index faces that aren't polar, each in its smallest cell, at chemical potentials midway between those of the film's equilibria with its two neighbouring solids. In rev-vdW-DF2's tests of this slab with Cl, CO and an adatom, a finer k-mesh than the energies' moved an energy of adsorption by up to 0.07 eV (5.8%), a wider cell (where the site was the same) by 0.02 eV (1.8%), and more held layers by 0.10 eV (8.0%), where the percentages are of those energies' mean size. The film is taken to be this form of the crystal, though it may grow in another, or be amorphous.", "method": "Plane-wave PAW DFT in our DFT code. rev-vdW-DF2 made the structures and vibrations, from starts that learned potentials proposed, and r²SCAN+rVV10, optB88-vdW and RPBE are single points on those structures. optB88-vdW is close kin to rev-vdW-DF2, so their agreement shows little. RPBE has no dispersion, so it binds large fragments too weakly, to the slab and to each other. A star marks what is adsorbed. Energies are electronic, with no zero-point energy unless they say so. PET-MAD ran with D3 dispersion. The slab is Al64Cu24, with its lowest 48 atoms held, in a cell of 1.46 nm² by 27.5 Å, with a dipole correction. Its k-mesh is 3×3 for structures and 3×3 for energies, which are extrapolated from a Gaussian smearing of 0.2 eV. Each energy had a search for lower electronic states. rev-vdW-DF2's also tested for a magnet, and the other methods have spin only where it found one. In a bond or a structure the slab's atoms are marked (s) and the layer's (l), and z is from the slab's highest atom under the layer alone. Atoms count as bonded within 1.22 times the sum of their covalent radii plus 0.1 Å, and hollows of different stacking aren't told apart. Wavenumbers are with the slab held still, so by the reduced mass the stretch of a bond to one of its atoms is too low, by up to about half where that atom is much the lighter. The layer is held still too, so the stretch of a heavy atom's bond to one of its light atoms can be several times too low. The layer serves as the surface. Its atoms stay near their places in the lowest arrangement found in which all touch the slab, and none of the slab's moves by over about 1.8 Å. Each energy is taken against that layer alone. Whatever the equation names is added to the whole layer. Whether such a layer would form, or last at a process's temperature, isn't tested here.", "the_layer_alone_in_rev-vdW-DF2": {"copies_by_their_bonds": {"Al to 4 Al and 1 Cu": 7, "Al to 1 Al": 6, "Al to 2 Al": 5, "Al to 3 Al": 3, "no bond to the slab": 2}, "contacts_of_bonding_length_between_copies": {"Al–Al": 59}}, "known_errors": ["Against 9 binding energies of H, O and small molecules on Ru, Rh and Ir, derived from measurements, the mean absolute error was 0.33 eV (29% of the mean size) in rev-vdW-DF2, 0.49 (43%) in r²SCAN+rVV10, 0.33 (29%) in optB88-vdW and 0.29 (25%) in RPBE. In rev-vdW-DF2, all of them were too strong. RPBE's error is mostly that of NH₃ and two alkanes, which it binds too weakly or not at all. In rev-vdW-DF2, 7 differences between them of over 0.2 eV (0.61 on average) were 25% off, and 100% had the right sign. So rev-vdW-DF2 missed our pass mark (0.2 eV and 25%, with differences under 50% off and 85% right in sign). Trends between faces are barely tested. No measured case had a halogen, a precursor or a large ligand, or was on Mo or a compound.", "In all 26 whole reactions that were checked against tabulated enthalpies (of metal halides, carbonyls and RuO₄), all four methods put the way from the gaseous precursor to the film too far uphill, by a mean 1.6 to 1.9 eV a molecule (47% to 57% of the mean size). Their spread doesn't show this error, and how it's shared among the steps is unknown.", "That check is of clean faces. Among spectators only two values were checked, water's binding among O on Ru and CO's barrier to burning among O on Rh (with 0.44 of a layer, against the measured 0.5), and the mean absolute error was 0.18 eV (20% of the mean size) in rev-vdW-DF2, 0.33 (37%) in r²SCAN+rVV10, 0.18 (21%) in optB88-vdW and 0.27 (30%) in RPBE. These are too few for a pass.", "A lower arrangement may exist. A fragment that is no step's reactant has seldom had such a start.", "Of 161 random states and tops on covered faces, a search twice as long from another seed found one lower by over 0.1 eV for 29 (18%), by 1.12 eV at most, and only a higher one for 25. It found one for 1 of the 2 that had none.", "In 14 random cases with no spin in the narrower cells, VASP's r²SCAN+rVV10 gave the saddles' heights over their two ends within 0.008 eV of this program's on average (1.0% of their mean size), and 0.04 eV at worst."], "search": "The learned potential PET-MAD relaxed 112 starts, and then 64 changes to the lowest. The starts brought the free molecule down onto the layer, and as that could bond its centre to the surface, 48 more were docked. Another learned potential relaxed the lowest again, with more starts. DFT relaxed 5 of the proposed structures.", "reaction": "AlH(CH3)2(g) → AlH(CH3)2*", "its_energy_eV": {"covered": {"rev-vdW-DF2": -1.39, "r²SCAN+rVV10": -1.61, "optB88-vdW": -1.42, "RPBE": -0.7, "range": "0.91 eV, 71% of their mean size (0.22 eV without RPBE)", "signs": "agree"}, "clean": {"rev-vdW-DF2": -1.53, "r²SCAN+rVV10": -1.71, "optB88-vdW": -1.57, "RPBE": -0.97}}, "rise_from_the_clean_face_eV": {"rev-vdW-DF2": 0.15, "r²SCAN+rVV10": 0.11, "optB88-vdW": 0.15, "RPBE": 0.27, "range": "0.16 eV, 94% of their mean size (0.04 eV without RPBE)", "signs": "agree"}, "in_rev-vdW-DF2": {"bonded": "Al to 2 Al; H to 1 Al", "bonded_on_the_clean_face": "Al to 3 Al; H to 1 Al", "bonds_to_the_slab_Å": {"Al1–Al(l)": [2.68, 2.96], "H10–Al(l)": [1.71]}, "own_bonds_Å": {"Al1–C2": 1.97, "Al1–C6": 1.97, "Al1–H10": 1.78}, "bader_charge_e": -0.23, "bader_charges_e": {"Al1": 2.08, "C2": -0.71, "C6": -0.71}, "work_function_eV": {"the_layer_alone": 4.32, "with_it": 4.33}, "wavenumbers_cm-1": "55 67 77 98 102 105 122 160 206 490 543 587 629 641 672 701 1031 1161 1166 1387 1389 1393 1396 1464 2915 2917 2989 2991 2993 2994", "structure_Å": "Al1 0.00 0.00 4.61; C2 0.81 1.58 5.46; H3 0.08 2.40 5.52; H4 1.14 1.35 6.49; H5 1.69 1.96 4.91; C6 -1.47 -1.04 5.42; H7 -1.72 -1.94 4.85; H8 -2.38 -0.42 5.49; H9 -1.20 -1.35 6.45; H10 1.33 -1.17 4.40; Al(l) -0.33 0.41 1.98; Al(l) 1.69 -1.58 2.78"}, "run_times": ["a search for a fragment's layers with the learned potential PET-MAD (116 atoms): 3,541 s on 16 vCPUs (AMD EPYC).", "anneals by molecular dynamics, and relaxations with a learned potential, and not DFT (111 atoms): 121 s on one shared H100.", "relaxations with a learned potential, and not DFT, 2 runs (111 to 121 atoms): 2 to 32 s each on one shared H100.", "rev-vdW-DF2 relaxation of a slab in our DFT code, 13 runs (111 to 121 atoms): 81 to 513 s each on 16 vCPUs (AMD EPYC, Intel Xeon).", "rev-vdW-DF2 single point on a slab in our DFT code, with a search for lower electronic states, 4 runs (111 to 121 atoms): 62 to 760 s each on 16 vCPUs (AMD EPYC, Intel Xeon).", "a search for a fragment's poses with the learned potential PET-MAD (121 atoms): 1,161 s on 16 vCPUs (AMD EPYC).", "r²SCAN+rVV10 single point on a slab in our DFT code, with a search for lower electronic states, 2 runs (111 to 121 atoms): 134 to 455 s each on 16 vCPUs (AMD EPYC, Intel Xeon).", "optB88-vdW single point on a slab in our DFT code, with a search for lower electronic states, 2 runs (111 to 121 atoms): 56 to 136 s each on 16 vCPUs (AMD EPYC, Intel Xeon).", "RPBE single point on a slab in our DFT code, with a search for lower electronic states, 2 runs (111 to 121 atoms): 63 to 68 s each on 16 vCPUs (Intel Xeon).", "rev-vdW-DF2 force constants of an adsorbate by finite differences in our DFT code, 2 runs (121 atoms): 953 to 1,553 s each on 16 vCPUs (AMD EPYC, Intel Xeon)."]}